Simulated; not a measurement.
{"formula": "Y3Ag", "space_group": "Immm", "property": "relaxed structure and formation energy", "method": {"name": "r²SCAN", "program": "dft", "known_error": "On alloys and other crystals with few anions or none in our tests, it missed measured formation enthalpies by 0.05 eV per atom and volumes by 1.5% on average. Its competing phases and elements may have used any of our builds. Put on one zero, their energies agreed within 0.13 meV per atom in nine of ten, but about one magnetic run in fifty ended in another state."}, "notes": ["A learned potential took the relaxation's first steps, and DFT finished it. No distortion of lower symmetry was looked for, except any that an order of spins or orbitals brings, so the crystal may be unstable against one.", "The hull is built from a list of measured and predicted phases of these elements, in the same method. Most of those were relaxed by a learned potential and then loosely by DFT, which in a few left the potential's cell as it was.", "In our tests the cohesive energies of 22 transition metals missed by 0.4 eV per atom on average, and a compound carries its elements' errors in proportion.", "The states at the Fermi level are averaged over about 0.1 eV.", "A label such as Y1 counts that element's sites, in the structure's order.", "The formation energy is relative to hcp Y (ferromagnetic in r²SCAN, unlike the real metal; the moments lower that metal by about 40 meV per Y atom) and fcc Ag."], "structure": {"cell": {"a": 3.744, "b": 5.366, "c": 11.379}, "sites": [["Y", "2a", 0, 0, 0], ["Y", "4j", 0.5, 0, 0.2901], ["Ag", "2c", 0.5, 0.5, 0]], "relaxed_in": "r²SCAN", "before_relaxation": {"source": "a calculated one from the Alexandria database", "space_group": "Immm", "cell": {"a": 3.742, "b": 5.381, "c": 11.316}, "sites": [["Y", "2a", 0, 0, 0], ["Y", "4j", 0.5, 0, 0.2849], ["Ag", "2c", 0.5, 0.5, 0]]}}, "values": {"formation_energy_eV_per_atom": -0.105, "energy_above_hull_meV_per_atom": 61, "cohesive_energy_eV_per_atom": 3.91, "band_gap_eV": 0.0, "states_at_fermi_level_per_eV_per_atom": 1.19, "unenhanced_sommerfeld_coefficient_mJ_per_K2_per_mol_of_atoms": 2.81, "density_g_per_cm3": 5.44, "volume_Å3_per_atom": 28.58, "magnetic_order": "none", "dimensions_of_bonding": 3, "is_polar": false, "nearest_neighbours_Å": {"Y–Ag": 3.03}, "neighbours": {"Y1": "4 Ag at 3.27 Å and 10 Y (4 at 3.59, 2 at 3.74 and 4 at 3.80 Å)", "Y2": "2 Ag at 3.03 Å (76° apart) and 10 Y at 3.40 to 3.80 Å", "Ag": "8 Y (4 at 3.03 and 4 at 3.27 Å)"}, "shortest_distances_of_other_pairs_Å": {"Ag–Ag": 3.74}, "lowest_mixture_of_other_formulas": [{"formula": "Y2Ag", "space_group": "Pnma", "share_of_atoms": 0.75, "formation_energy_eV_per_atom": -0.221, "structure_is_by_analogy": true}, {"formula": "Y", "share_of_atoms": 0.25}], "energy_above_that_mixture_meV_per_atom": 61}, "notes_on_the_results": {"notes": ["Another structure of this formula, one from Alexandria in space group P4/mmm, lies 12 meV per atom below the crystal. That structure has a formation energy of −0.117 eV per atom and 29.0 Å³ per atom, and is listed with 4 atoms in its primitive cell. On its own mesh of k-points, that structure's gap is zero in r²SCAN.", "No lower state came from starting with parallel or opposed spins."]}, "run_times": {"relaxation_and_ground_state": ["The learned potential PET-MAD, first guess at the structure, which DFT may not use (4 atoms): 9 s on 4 vCPUs (AMD EPYC).", "r²SCAN single point, 14 runs: from 8 s (4 atoms, 320 k-points, spin-polarised, light settings) to 34 s (8 atoms, 160 k-points, spin-polarised, light settings) on 4 vCPUs (Intel Xeon), summing to 4.4 min.", "r²SCAN single point, 2 runs (8 atoms, 200 k-points, spin-polarised, light settings): 10 to 11 s each on 16 vCPUs (Intel Xeon).", "r²SCAN relaxation (4 atoms, 320 k-points, 5 steps): 16 s on 4 vCPUs (Intel Xeon).", "r²SCAN relaxation (4 atoms, 2,000 k-points, 5 steps): 26 s on 16 vCPUs (Intel Xeon).", "r²SCAN single point with band energies (4 atoms, 432 k-points, bands at 307 k-points): 15 s on 4 vCPUs (Intel Xeon).", "Together these used 33 vCPU-minutes."]}}